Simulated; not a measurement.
{"series": "Ions by the loss of OH from MoCpₙ(OH), in the gas", "what_changes": "the number of Cp ligands, n", "about": "These values are gathered from the members' own records, and the series may have further members that aren't given here. A pair of members is compared in the methods that have both. The methods disagree on it if two put it in opposite orders, each by more than any stated margin, and it's otherwise too close to tell if one is within that margin. Signs are counted likewise. A percentage is null where the mean size is within the margin. Agreement between methods doesn't show that they're right.", "quantities": [{"quantity": "the threshold at 0 K of dissociative attachment, with the electron on what is lost, in eV", "methods_and_checks": ["A threshold is the least energy that an electron has to bring for the parts at rest, with no barrier or resonance calculated, and a negative one means that the step gives out energy. Single points in PySCF, in a triple-zeta basis with diffuse functions (quadruple zeta for CCSD(T)), on ωB97X-D3(BJ) structures, with a shared spin–orbit shift and, unless the value is vertical, zero-point energy. A member may never have been made. Each ion has the lowest form that any start reached. Other isomers weren't searched for, and may lie lower. Thresholds of attachment aren't checked against measurements."], "members": [{"member": "e⁻ + Mo(OH) → Mo + OH⁻", "ωB97M-V": 1.91, "PBE0-D3(BJ)": 1.89, "r²SCAN-D4": 1.93, "B2GP-PLYP-D3(BJ)": 1.91, "CCSD(T)": 1.8}, {"member": "e⁻ + MoCp(OH) → MoCp + OH⁻", "ωB97M-V": 3.64, "PBE0-D3(BJ)": 3.65, "r²SCAN-D4": 3.61, "B2GP-PLYP-D3(BJ)": 3.78, "CCSD(T)": 3.7}, {"member": "e⁻ + MoCp2(OH) → MoCp2 + OH⁻", "ωB97M-V": 1.43, "PBE0-D3(BJ)": 1.44, "r²SCAN-D4": 1.57, "B2GP-PLYP-D3(BJ)": 1.49}], "agreement": {"margin": 0.05, "all methods": {"on_each_member's_sign": {"agree": 3, "disagree": 0}, "on_each_pair's_order": {"agree": 3, "disagree": 0}}, "PBE0-D3(BJ) against ωB97M-V": {"on_each_member's_sign": {"agree": 3, "disagree": 0}, "on_each_pair's_order": {"agree": 3, "disagree": 0}, "mean_difference": 0.0, "mean_absolute_difference_as_percent_of_the_mean_size": 0.6, "mean_absolute_difference_in_changes_between_members_as_percent_of_their_mean_size": 1.4}, "r²SCAN-D4 against ωB97M-V": {"on_each_member's_sign": {"agree": 3, "disagree": 0}, "on_each_pair's_order": {"agree": 3, "disagree": 0}, "mean_difference": 0.0433, "mean_absolute_difference_as_percent_of_the_mean_size": 2.7, "mean_absolute_difference_in_changes_between_members_as_percent_of_their_mean_size": 7.7}, "B2GP-PLYP-D3(BJ) against ωB97M-V": {"on_each_member's_sign": {"agree": 3, "disagree": 0}, "on_each_pair's_order": {"agree": 3, "disagree": 0}, "mean_difference": 0.0667, "mean_absolute_difference_as_percent_of_the_mean_size": 2.9, "mean_absolute_difference_in_changes_between_members_as_percent_of_their_mean_size": 6.3}, "CCSD(T) against ωB97M-V": {"on_each_member's_sign": {"agree": 2, "disagree": 0}, "on_each_pair's_order": {"agree": 1, "disagree": 0}, "mean_difference": -0.025, "mean_absolute_difference_as_percent_of_the_mean_size": 3.1, "mean_absolute_difference_in_changes_between_members_as_percent_of_their_mean_size": 9.8}}}, {"quantity": "the threshold at 0 K of dissociative ionisation, in eV", "methods_and_checks": ["A threshold is the least energy that an electron has to bring for the parts at rest, with no barrier or resonance calculated, and a negative one means that the step gives out energy. Single points in PySCF, in a triple-zeta basis with diffuse functions (quadruple zeta for CCSD(T)), on ωB97X-D3(BJ) structures, with a shared spin–orbit shift and, unless the value is vertical, zero-point energy. A member may never have been made. Each ion has the lowest form that any start reached. Other isomers weren't searched for, and may lie lower. The check that follows covers only the members that are marked as within it. On 16 measured thresholds of dissociative ionisation (of halomethanes, three hydrides and three carbonyls), ωB97M-V is off by a mean of 0.25 eV (2.1%), which passes the limit of 3% that was set beforehand, as do its trends."], "members": [{"member": "e⁻ + Mo(OH) → Mo⁺ + OH + 2 e⁻", "ωB97M-V": 10.53, "PBE0-D3(BJ)": 10.67, "r²SCAN-D4": 11.01, "B2GP-PLYP-D3(BJ)": 10.62, "CCSD(T)": 10.66}, {"member": "e⁻ + MoCp(OH) → MoCp⁺ + OH + 2 e⁻", "ωB97M-V": 11.09, "PBE0-D3(BJ)": 11.02, "r²SCAN-D4": 11.16, "B2GP-PLYP-D3(BJ)": 11.15, "CCSD(T)": 11.25}, {"member": "e⁻ + MoCp2(OH) → MoCp2⁺ + OH + 2 e⁻", "ωB97M-V": 8.99, "PBE0-D3(BJ)": 8.82, "r²SCAN-D4": 9.02, "B2GP-PLYP-D3(BJ)": 9.13}], "agreement": {"margin": 0.05, "all methods": {"on_each_member's_sign": {"agree": 3, "disagree": 0}, "on_each_pair's_order": {"agree": 3, "disagree": 0}}, "PBE0-D3(BJ) against ωB97M-V": {"on_each_member's_sign": {"agree": 3, "disagree": 0}, "on_each_pair's_order": {"agree": 3, "disagree": 0}, "mean_difference": -0.0333, "mean_absolute_difference_as_percent_of_the_mean_size": 1.2, "mean_absolute_difference_in_changes_between_members_as_percent_of_their_mean_size": 14.8}, "r²SCAN-D4 against ωB97M-V": {"on_each_member's_sign": {"agree": 3, "disagree": 0}, "on_each_pair's_order": {"agree": 3, "disagree": 0}, "mean_difference": 0.193, "mean_absolute_difference_as_percent_of_the_mean_size": 1.9, "mean_absolute_difference_in_changes_between_members_as_percent_of_their_mean_size": 21.4}, "B2GP-PLYP-D3(BJ) against ωB97M-V": {"on_each_member's_sign": {"agree": 3, "disagree": 0}, "on_each_pair's_order": {"agree": 3, "disagree": 0}, "mean_difference": 0.0967, "mean_absolute_difference_as_percent_of_the_mean_size": 0.9, "mean_absolute_difference_in_changes_between_members_as_percent_of_their_mean_size": 3.8}, "CCSD(T) against ωB97M-V": {"on_each_member's_sign": {"agree": 2, "disagree": 0}, "on_each_pair's_order": {"agree": 1, "disagree": 0}, "mean_difference": 0.145, "mean_absolute_difference_as_percent_of_the_mean_size": 1.3, "mean_absolute_difference_in_changes_between_members_as_percent_of_their_mean_size": 5.4}}}, {"quantity": "the threshold at 0 K of dissociative attachment, with the electron on what remains, in eV", "methods_and_checks": ["A threshold is the least energy that an electron has to bring for the parts at rest, with no barrier or resonance calculated, and a negative one means that the step gives out energy. Single points in PySCF, in a triple-zeta basis with diffuse functions (quadruple zeta for CCSD(T)), on ωB97X-D3(BJ) structures, with a shared spin–orbit shift and, unless the value is vertical, zero-point energy. A member may never have been made. Each ion has the lowest form that any start reached. Other isomers weren't searched for, and may lie lower. Thresholds of attachment aren't checked against measurements."], "members": [{"member": "e⁻ + Mo(OH) → Mo⁻ + OH", "ωB97M-V": 3.0, "PBE0-D3(BJ)": 3.12, "r²SCAN-D4": 3.21, "B2GP-PLYP-D3(BJ)": 3.08, "CCSD(T)": 2.88}, {"member": "e⁻ + MoCp(OH) → MoCp⁻ + OH", "ωB97M-V": 4.4, "PBE0-D3(BJ)": 4.26, "r²SCAN-D4": 4.16, "B2GP-PLYP-D3(BJ)": 4.57, "CCSD(T)": 4.36}, {"member": "e⁻ + MoCp2(OH) → MoCp2⁻ + OH", "ωB97M-V": 2.68, "PBE0-D3(BJ)": 2.53, "r²SCAN-D4": 2.68, "B2GP-PLYP-D3(BJ)": 2.47}], "agreement": {"margin": 0.05, "all methods": {"on_each_member's_sign": {"agree": 3, "disagree": 0}, "on_each_pair's_order": {"agree": 3, "disagree": 0}}, "PBE0-D3(BJ) against ωB97M-V": {"on_each_member's_sign": {"agree": 3, "disagree": 0}, "on_each_pair's_order": {"agree": 3, "disagree": 0}, "mean_difference": -0.0567, "mean_absolute_difference_as_percent_of_the_mean_size": 4.1, "mean_absolute_difference_in_changes_between_members_as_percent_of_their_mean_size": 15.7}, "r²SCAN-D4 against ωB97M-V": {"on_each_member's_sign": {"agree": 3, "disagree": 0}, "on_each_pair's_order": {"agree": 3, "disagree": 0}, "mean_difference": -0.01, "mean_absolute_difference_as_percent_of_the_mean_size": 4.5, "mean_absolute_difference_in_changes_between_members_as_percent_of_their_mean_size": 26.2}, "B2GP-PLYP-D3(BJ) against ωB97M-V": {"on_each_member's_sign": {"agree": 3, "disagree": 0}, "on_each_pair's_order": {"agree": 3, "disagree": 0}, "mean_difference": 0.0133, "mean_absolute_difference_as_percent_of_the_mean_size": 4.6, "mean_absolute_difference_in_changes_between_members_as_percent_of_their_mean_size": 22.1}, "CCSD(T) against ωB97M-V": {"on_each_member's_sign": {"agree": 2, "disagree": 0}, "on_each_pair's_order": {"agree": 1, "disagree": 0}, "mean_difference": -0.08, "mean_absolute_difference_as_percent_of_the_mean_size": 2.2, "mean_absolute_difference_in_changes_between_members_as_percent_of_their_mean_size": 5.7}}}]}